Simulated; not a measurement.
{"series": "Loss of a proton from Ta(V) with 1 × malonate, at a net charge of q", "what_changes": "the net charge q, by protons", "about": "These values are gathered from the members' own records, and the series may have further members that aren't given here. A pair of members is compared in the methods that have both. The methods disagree on it if two put it in opposite orders, each by more than any stated margin, and it's otherwise too close to tell if one is within that margin. Signs are counted likewise. A percentage is null where the mean size is within the margin. Agreement between methods doesn't show that they're right.", "quantities": [{"quantity": "pKa, with 12 outer waters", "methods_and_checks": ["Single points in def2-TZVPD and SMD water, with any CCSD(T) in a local approximation (DLPNO) and near its basis limit, on B3LYP-D4's structures and vibrations of the lowest forms that a learned potential proposed, at 25 °C. Any CCSD(T) has ωB97M-V's outer waters. All methods share their arrangements, which scatter by about 6 kJ/mol a solute, so small differences between members may be chance. Against 183 pKa values of complexes and oxoacids that were measured, or follow from measured constants, ωB97M-V's values with 12 outer waters were 1.6 powers of ten off on average (26% of their mean size), with a mean error of −0.3. The other methods' average misses were: PBE0-D3(BJ) 2.2, r²SCAN-D4 2.6, CCSD(T) 2.1 (on 81). Between like-charged cases that differ only in the ion or the ligand, the 1548 changes were off by 55% of their measured mean size, and 90% of the 1221 of a power of ten or more had the right sign. Within one oxidation state, the 563 changes were off by 80% of their measured mean size, and 85% of the 362 of a power of ten or more had the right sign. The check of ωB97M-V, whose marks were 2 powers of ten, 50% and 85%, was missed. ", "The local approximation can err more for a metal's oxo ions than for other species. On seven such reactions it was within 0.04 eV of canonical CCSD(T) for four, and off by 1.0, 2.2 and 2.3 powers of ten for the rest, the last being for HMnO₄'s pKa with no outer waters, which it puts at −2.0 against the canonical −4.3 (about 50% off)."], "members": [{"member": "q = 0", "note": "[Ta(C₃H₂O₄)(OH)₃(H₂O)] ⇌ [TaO(C₃H₂O₄)(OH)₂(H₂O)]⁻ + H⁺.", "ωB97M-V": 2.1, "PBE0-D3(BJ)": 1.7, "r²SCAN-D4": 1.9}, {"member": "q = −1", "note": "[TaO(C₃H₂O₄)(OH)₂(H₂O)]⁻ ⇌ [TaO(C₃H₂O₄)(OH)₃]²⁻ + H⁺.", "ωB97M-V": 6.1, "PBE0-D3(BJ)": 5.2, "r²SCAN-D4": 4.3, "CCSD(T)": 7.6}]}, {"quantity": "pKa, with no outer waters", "methods_and_checks": ["Single points in def2-TZVPD and SMD water, with any CCSD(T) in a local approximation (DLPNO) and near its basis limit, on B3LYP-D4's structures and vibrations of the lowest forms that a learned potential proposed, at 25 °C. Each species' form was chosen by ωB97M-V, allowing for outer waters, and so needn't be its lowest without them, or in another method. Against 184 pKa values of complexes and oxoacids that were measured, or follow from measured constants, ωB97M-V's values with no outer waters were 3.7 powers of ten off on average (61% of their mean size), with a mean error of −1.6. The other methods' average misses were: PBE0-D3(BJ) 3.7, r²SCAN-D4 3.6, LC-ωPBE-D3(BJ) 3.8, CCSD(T) 4.3 (on 98). Between like-charged cases that differ only in the ion or the ligand, the 1583 changes were off by 91% of their measured mean size, and 87% of the 1256 of a power of ten or more had the right sign. Within one oxidation state, the 564 changes were off by 118% of their measured mean size, and 85% of the 363 of a power of ten or more had the right sign. The check of ωB97M-V, whose marks were 2 powers of ten, 50% and 85%, was missed. ", "The local approximation can err more for a metal's oxo ions than for other species. On seven such reactions it was within 0.04 eV of canonical CCSD(T) for four, and off by 1.0, 2.2 and 2.3 powers of ten for the rest, the last being for HMnO₄'s pKa with no outer waters, which it puts at −2.0 against the canonical −4.3 (about 50% off)."], "members": [{"member": "q = 0", "note": "[Ta(C₃H₂O₄)(OH)₃(H₂O)] ⇌ [TaO(C₃H₂O₄)(OH)₂(H₂O)]⁻ + H⁺.", "ωB97M-V": 0.9, "PBE0-D3(BJ)": 3.6, "r²SCAN-D4": 3.0, "LC-ωPBE-D3(BJ)": 3.9}, {"member": "q = −1", "note": "[TaO(C₃H₂O₄)(OH)₂(H₂O)]⁻ ⇌ [TaO(C₃H₂O₄)(OH)₃]²⁻ + H⁺.", "ωB97M-V": 6.6, "PBE0-D3(BJ)": 9.5, "r²SCAN-D4": 8.2, "LC-ωPBE-D3(BJ)": 9.2, "CCSD(T)": 9.7}]}]}